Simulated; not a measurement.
{"formula": "BiMg2VO6", "space_group": "Pnma", "property": "band gap under pressure", "method": {"name": "r²SCAN, from cells of slightly less and more volume with the shape and atoms relaxed, at 0 K", "program": "dft", "known_error": "In our tests of r²SCAN on nine mostly stiff crystals without moments, the gap's dE/d ln V was on average 1.0 eV from the measured one and its dE/dP 7 meV per GPa, though a soft crystal's error per GPa can be many times that."}, "notes": ["The slopes leave out spin–orbit coupling, which can change them.", "The remaining notes are on the crystal's structure and ground state.", "With spin–orbit coupling a gap in r²SCAN is usually too narrow, so it needn't be nearer the real one than the gap without."], "caution": "Some of these results are doubtful; see the notes after them.", "values": {"gap_slope_with_pressure_meV_per_GPa": null, "gap_slope_with_log_volume_eV": null, "least_direct_gap_slope_with_log_volume_eV": 2.34, "hydrostatic_bulk_modulus_GPa": 83.0}, "structure": {"cell": {"a": 12.247, "b": 5.451, "c": 7.909}, "sites": [["Bi", "4c", 0.0924, 0.25, 0.0121], ["Mg", "4c", 0.4062, 0.25, 0.1871], ["Mg", "4c", 0.4157, 0.25, 0.8014], ["V", "4c", 0.1985, 0.25, 0.4802], ["O", "4c", 0.2587, 0.25, 0.2888], ["O", "4c", 0.2938, 0.25, 0.6341], ["O", "8d", 0.0069, 0.5028, 0.8298], ["O", "8d", 0.1173, 0.5087, 0.4932]], "relaxed_in": "r²SCAN", "starting_structure": "a calculated one from the Materials Project"}, "ground_state": {"method": "r²SCAN", "program": "dft", "energy_above_hull_meV_per_atom": 4, "band_gap_eV": 3.73, "band_gap_with_spin_orbit_eV": 3.54, "magnetic_order": "none"}, "notes_on_the_results": {"notes": ["With 2% less and more volume (steps of 0.02 in ln V), and the shape and atoms relaxed, the pressure changes by +1.76 and −1.56 GPa, which is a bulk modulus of 83.0 GPa. Each 1% of volume changes a by 0.57%, b by 0.20% and c by 0.23%.", "The r²SCAN gap changes by −49 meV when squeezed and by +24 meV when stretched. Those make no single slope, as the top of the valence bands moves to another k-point when stretched. The squeezed side alone gives a dE/d ln V of 2.47 eV and the stretched side 1.19, and neither counts as a result.", "The least direct gap changes by −49 meV when squeezed and by +45 meV when stretched, so its dE/d ln V is 2.34 eV and its dE/dP is −28.2 meV per GPa.", "The remaining notes are on the crystal's structure and ground state.", "The ground state's band edges weren't searched for again with spin–orbit coupling, so its gap with that may be too wide.", "Without spin–orbit coupling, a wide gap in r²SCAN of an oxide of Bi is typically within about 10% of the measured edge of absorption."]}, "run_times": {"this_property": ["r²SCAN relaxation in a fixed cell, 6 runs (40 atoms, 105 k-points): from 59 s to 1.7 min (both of those: 5 steps) on 16 vCPUs (Intel Xeon), summing to 7.5 min.", "r²SCAN single point with band energies, 3 runs (40 atoms, 24 k-points): from 16 s (bands at 31 k-points) to 32 s (bands at 30 k-points) on 16 vCPUs (Intel Xeon), summing to 70 s.", "Together these used 2.3 vCPU-hours."]}}